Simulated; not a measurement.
{"formula": "NbPd2Zn", "space_group": "P4/mmm", "property": "optical response and colour of a metal", "method": {"name": "r²SCAN", "program": "dft", "known_error": "In our tests on 21 metals, its reflectance near 633 nm missed the measured one by 4 percentage points in the median, but by 19 to 28 in copper, TiN and AuAl₂, and in an earlier test by 38 in VN."}, "notes": ["The spectrum is that of independent particles, without local fields or spin–orbit coupling. The free electrons' damping isn't calculated, but taken as 0.1 eV. The transitions between bands are smeared by 0.1 eV, and their lifetimes, which would smooth peaks and dips, are left out.", "A reflectance is a flat surface's at normal incidence, and the colour is that of its mirror reflection in daylight. They and ε are means over polarisations. The film is free-standing and has that mean ε, and the sunlight is AM1.5G. The sphere is far smaller than the wavelength, and a value for a range is a mean over photon energy. The dip is the lowest clear local minimum from 390 to 750 nm, and its place is only rough.", "The lowest plasmon is taken as the first energy at which ε₁ rises through zero with an ε₂ under 2, or under 5 if that zero is sharp. The strongest peak of energy loss can lie far higher. Over 8 eV ε₁ often grazes zero, so the plasmon can be many eV wide, and another zero could have counted. Its energy hasn't been tested against measurement."], "structure": {"cell": {"a": 2.842, "c": 7.429}, "sites": [["Nb", "1a", 0, 0, 0], ["Pd", "2h", 0.5, 0.5, 0.2694], ["Zn", "1b", 0, 0, 0.5]], "relaxed_in": "r²SCAN", "starting_structure": "a calculated one from the Open Quantum Materials Database"}, "values": {"unscreened_plasma_energy_of_free_electrons_eV": 5.55, "least_unscreened_plasma_energy_over_polarisations_eV": 5.37, "polarisation_of_plasmon_and_onset": "none, as they are those of the mean ε", "lowest_plasmon_eV": 11.71, "interband_onset_eV": null, "reflectance_percent": {"450 nm": 48, "550 nm": 57, "633 nm": 60, "650 nm": 61}, "permittivity_at_633_nm": {"ε1": -5.9, "ε2": 21}, "dip_in_reflectance": {"wavelength_nm": 430, "reflectance_percent": 46}, "interband_ε2": {"0.5 eV": 45, "0.75 eV": 41, "1 eV": 38, "1.25 eV": 35, "1.5 eV": 32, "2 eV": 20, "3 eV": 15, "5 eV": 9.4}, "plasmonic_quality_−ε1/ε2_at_633_nm": 0.29, "colour_CIELAB": {"L*": 80, "a*": -1, "b*": 9, "C*": 9}, "sunlight_absorbed_by_an_opaque_piece_percent": 37, "daylight_through_a_10_nm_film_percent": 24, "width_of_hyperbolic_range_eV": 0.0, "absorption_of_a_small_sphere_in_water_um2_per_um3": {"400 to 700 nm": 16, "700 to 1350 nm": 4.2}, "mean_interband_ε2_from_800_to_2500_nm": 37}, "ground_state": {"method": "r²SCAN", "program": "dft", "energy_above_hull_meV_per_atom": 5, "magnetic_order": "none"}, "notes_on_the_results": {"notes": ["The free electrons' plasma energy is 5.55 eV (5.6 across c and 5.4 along c). The mean ε₁ first rises through zero at 2.79 eV, but with an ε₂ of 14 that is too damped to count as a plasmon. The lowest zero that is sharp, or has little loss, is the plasmon at 11.71 eV.", "The mean ε₂ of the transitions between bands is already over 1 at 0.3 eV, the lowest energy that is looked at, so no onset is given. A clear window, in which it stays under 1 just above the plasmon, is looked for only where the plasmon lies under 5 eV.", "The absorption of a small sphere of it in water has no strong, clear peak between 0.5 and 5 eV, but rises to 57 μm² per μm³ by 5 eV. The sphere's plasmon needs ε₁ near −3.5 and a small ε₂.", "From 2.99 eV to 3.41 eV, ε₁ is negative for one polarisation and positive for another. But to count as hyperbolic it has to be larger in size than ε₂ in both, and no such range is 0.05 eV wide. Within that stretch it comes nearest at 3.33 eV, where ε is −2.6 + 16i across c and 3.3 + 18i along c."]}, "run_times": {"this_property": ["r²SCAN single point with independent-particle optics (4 atoms, 968 k-points, 34 empty bands, k·p interpolation between the k-points): 9.2 min on 4 vCPUs (AMD EPYC)."]}}